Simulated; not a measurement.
{"formula": "Tl6SnBr8", "space_group": "R-3", "property": "electric field gradients and quadrupole couplings", "method": {"name": "r²SCAN+rVV10", "program": "dft", "known_error": "In our tests on 74 crystals, 83 quadrupole couplings of various elements lay typically 10% from the measured ones, and within 25% four times in five, though small ones can be far off."}, "notes": ["The gradients are for atoms at rest. Vzz is the tensor's principal value of largest size. A coupling is the size of eQVzz/h, for the isotope's tabulated quadrupole moment Q (Stone, IAEA, INDC(NDS)-0833, 2021). A site's number counts its element's sites in the structure's order.", "Spin–orbit coupling is left out, which can move the gradients at and beside Tl and Sn. In our tests it moved some heavy elements' by next to nothing, and Bi's in Bi₂Se₃ by over half.", "We haven't compared a gradient at Tl with measurement, so the known error doesn't cover it.", "The remaining notes are on the crystal's structure and ground state.", "Without spin–orbit coupling, the gap in r²SCAN+rVV10 of a halide of Tl or Pb is typically about 10% too narrow.", "With spin–orbit coupling a gap in r²SCAN+rVV10 is usually too narrow, so it needn't be nearer the real one than the gap without."], "values": {"sites": {"Tl": {"Vzz_1e21_V_per_m2": 2.97, "asymmetry": 0.76}, "Sn": {"Vzz_1e21_V_per_m2": 0.83, "asymmetry": 0.0}, "Br1": {"Vzz_1e21_V_per_m2": -2.27, "asymmetry": 0.0, "Vzz_axis": "along c", "isotope": "79Br", "quadrupole_coupling_size_MHz": 16.9, "highest_NQR_line_MHz": 8.47}, "Br2": {"Vzz_1e21_V_per_m2": 11.3, "asymmetry": 0.25, "Vzz_axis": "towards a neighbouring Sn", "isotope": "79Br", "quadrupole_coupling_size_MHz": 84.4, "highest_NQR_line_MHz": 42.6}}}, "structure": {"cell": {"a": 9.709, "c": 19.192}, "sites": [["Tl", "18f", 0.0134, 0.4008, 0.9221], ["Sn", "3a", 0, 0, 0], ["Br", "6c", 0, 0, 0.3331], ["Br", "18f", 0.0037, 0.2528, 0.0873]], "relaxed_in": "r²SCAN+rVV10", "starting_structure": "a calculated one from the Alexandria database"}, "ground_state": {"method": "r²SCAN+rVV10", "program": "dft", "energy_above_hull_meV_per_atom": 35, "magnetic_order": "none"}, "notes_on_the_results": {"notes": ["By Löwdin's projections, Br1's p orbital along the axis of Vzz holds 1.83 electrons, and the two across it 1.78 each on average; Br2's p orbital along the axis of Vzz holds 1.71 electrons, and the two across it 1.82 each on average. These counts move charge from anions to cations, so they compare only between sites with like neighbours, and to about 0.03 electron. In our tests an imbalance of under 0.2 electron followed the gradient poorly."]}, "run_times": {"this_property": ["r²SCAN+rVV10 single point with electric field gradients (15 atoms, 80 k-points): 18 s on 16 vCPUs (Intel Xeon).", "r²SCAN+rVV10 single point (15 atoms, 80 k-points): 18 s on 16 vCPUs (Intel Xeon).", "Together these used 9.6 vCPU-minutes."]}}